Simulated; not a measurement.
{"formula": "AgIn2AsS2", "space_group": "I-4m2", "property": "refractive index and optical absorption", "method": {"name": "r²SCAN+rVV10 by independent particles, moved to HSE06's gap, without excitons, local fields, phonons or spin–orbit coupling", "program": "dft", "known_error": "In our tests on 54 crystals with direct gaps over 1.2 eV, it missed the refractive index measured below the gap by 3% on average, while Abbe numbers were about a quarter too high, and absorption near the edge was often only half the measured."}, "notes": ["The onsets share the error of HSE06's gap. In our tests on 80 compounds of Cu or Ag, HSE06 missed the measured gap by 0.35 eV on average, and was usually too narrow.", "The remaining notes are on the crystal's structure and ground state.", "r²SCAN+rVV10 puts Cu's and Ag's filled d levels too high, so such a compound's gap is typically 0.6 to 1.1 eV too narrow, and can close."], "caution": "Some of these results are doubtful; see the notes after them.", "values": {"refractive_index_at_long_wavelengths": 2.85, "electronic_permittivity": 8.1, "refractive_index_at_589_nm": 2.87, "refractive_index_at_589_nm_by_polarisation": {"across c": 2.84, "along c": 2.93}, "birefringence_at_long_wavelengths": 0.03, "birefringence_at_589_nm": 0.09, "abbe_number": null, "onset_of_direct_absorption_at_1_per_μm_eV": 0.82, "onset_above_band_gap_eV": 0.02, "onset_of_direct_absorption_at_10_per_μm_eV": 2.32, "direct_absorption_at_589_nm_per_μm": 7.6, "efficiency_of_an_ideal_solar_cell_0.5_μm_thick_by_direct_absorption_percent": 25.1}, "structure": {"cell": {"a": 4.152, "c": 17.769}, "sites": [["Ag", "2a", 0, 0, 0], ["In", "4e", 0, 0, 0.3378], ["As", "2c", 0, 0.5, 0.25], ["S", "4f", 0, 0.5, 0.5826]], "relaxed_in": "r²SCAN+rVV10", "starting_structure": "a calculated one, made by putting other elements into a structure from the Materials Project or the Crystallography Open Database and relaxing it with the learned potential PET-OMat"}, "ground_state": {"method": "r²SCAN+rVV10", "program": "dft", "energy_above_hull_meV_per_atom": 54, "magnetic_order": "none"}, "notes_on_the_results": {"notes": ["Every transition is moved up by 0.56 eV, which makes the least direct gap 0.80 eV, as in HSE06. That is also its band gap.", "The transition across r²SCAN+rVV10's least direct gap, at Γ, is allowed: its Kane energy 2|p|²/m is 3.5 eV, as a mean over polarisations (5.2 across c and 0.00 along c). That is summed over the 2 transitions within about 0.03 eV of the lowest.", "Some polarisation reaches 1 per μm at 0.81 eV, and at 1.06 eV all of them do, a spread of 0.25 eV. By axis, it is first reached at 0.81 eV across c and 1.06 eV along c.", "Up to 8 eV, the mean ε₂, smoothed, has peaks of 4.9 at 3.4 eV and 11 at 6.2 eV.", "Light of 589 nm lies above the direct gap, so the index there is the real part of a complex one, which we haven't tested and which can change fast with the wavelength. The mean index rises by 0.0422 from 656 to 486 nm, for an Abbe number of 44.3, which doesn't count, since the crystal absorbs at or near those wavelengths.", "Sunlight (AM1.5G) offers 54.4 mA/cm² above the band gap of 0.80 eV, of which a film 500 nm thick on a mirror, with no reflection at its front, absorbs 52.8. With only the radiative loss of a perfect absorber with that gap, a film's efficiency would be 25.1%. That is as uncertain as the absorption near the edge.", "The shift exceeds the gap that it corrects, so the strength of the absorption near the edge is uncertain."]}, "run_times": {"this_property": ["HSE06 single point, 2 runs (6 atoms, 147 k-points): 28 to 32 s each on 16 vCPUs (AMD EPYC).", "HSE06 single point with band energies (6 atoms, 147 k-points, bands at 3 k-points): 76 s on 16 vCPUs (Intel Xeon).", "r²SCAN+rVV10 single point with independent-particle optics, 2 runs (6 atoms, 243 k-points): 14 s (1 k-point for the optics, 9 empty bands) and 68 s (29 empty bands) on 4 vCPUs (AMD EPYC).", "Together these used 42 vCPU-minutes."]}}